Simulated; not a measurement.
{"formula": "Ca2Au2Bi", "space_group": "Cmmm", "property": "optical response and colour of a metal", "method": {"name": "r²SCAN+rVV10", "program": "dft", "known_error": "In our tests on 21 metals, its reflectance near 633 nm missed the measured one by 4 percentage points in the median, but by 19 to 28 in copper, TiN and AuAl₂, and in an earlier test by 38 in VN."}, "notes": ["The spectrum is that of independent particles, without local fields or spin–orbit coupling. The free electrons' damping isn't calculated, but taken as 0.1 eV. The transitions between bands are smeared by 0.1 eV, and their lifetimes, which would smooth peaks and dips, are left out.", "r²SCAN+rVV10 puts the filled d bands of Au too high, so any transitions from them begin too low, in a true metal by some tenths of an eV.", "The lowest plasmon is taken as the first energy at which ε₁ rises through zero with an ε₂ under 2, or under 5 if that zero is sharp. The strongest peak of energy loss can lie far higher. Over 8 eV ε₁ often grazes zero, so the plasmon can be many eV wide, and another zero could have counted. Its energy hasn't been tested against measurement."], "structure": {"cell": {"a": 4.617, "b": 14.968, "c": 3.591}, "sites": [["Ca", "4i", 0, 0.1301, 0], ["Au", "4j", 0, 0.2998, 0.5], ["Bi", "2c", 0.5, 0, 0.5]], "relaxed_in": "r²SCAN+rVV10", "starting_structure": "a calculated one from the Open Quantum Materials Database"}, "values": {"unscreened_plasma_energy_of_free_electrons_eV": 5.1, "least_unscreened_plasma_energy_over_polarisations_eV": 3.9, "polarisation_of_plasmon_and_onset": "along c", "lowest_plasmon_eV": 11.42, "interband_onset_eV": null, "reflectance_percent": {"450 nm": 47, "550 nm": 43, "633 nm": 54, "650 nm": 55}, "permittivity_at_633_nm": {"ε1": 1.9, "ε2": 11}, "dip_in_reflectance": {"wavelength_nm": 520, "reflectance_percent": 41}, "interband_ε2": {"0.5 eV": 7.8, "0.75 eV": 9.6, "1 eV": 14, "1.25 eV": 14, "1.5 eV": 14, "2 eV": 10, "3 eV": 11, "5 eV": 5.2}, "colour_CIELAB": {"L*": 73, "a*": 9, "b*": -1, "C*": 9}, "sunlight_absorbed_by_an_opaque_piece_percent": 42, "daylight_through_a_10_nm_film_percent": 44, "width_of_hyperbolic_range_eV": 0.27, "absorption_of_a_small_sphere_in_water_um2_per_um3": {"400 to 700 nm": 19, "700 to 1350 nm": 6.3}, "mean_interband_ε2_from_800_to_2500_nm": 12}, "ground_state": {"method": "r²SCAN+rVV10", "program": "dft", "energy_above_hull_meV_per_atom": 0, "magnetic_order": "none"}, "notes_on_the_results": {"notes": ["A reflectance is a flat surface's at normal incidence, and the colour is that of its mirror reflection in daylight. They and ε are means over polarisations. The film is free-standing, and the sunlight is AM1.5G. The sphere is far smaller than the wavelength, and a value for a range is a mean over photon energy. The dip is the lowest clear local minimum from 390 to 750 nm, and its place is only rough.", "The crystal is so anisotropic that the film is calculated from the whole tensor of ε, and not from its mean. The film's value is the daylight that passes through flat grains which are much wider than the wavelength, averaged over all their orientations, for unpolarised light that falls face on. A single crystal 10 nm thick would pass 26 to 56%, depending on its orientation. A film whose grains are far smaller than its thickness would pass 37%, by Bruggeman's effective medium. We haven't tested either model of the grains against a measured film, and grains of a size between them can give a value outside both.", "The free electrons' plasma energy is 5.10 eV (4.3 along a, 3.9 along b and 6.7 along c). The plasmon is given for light polarised along c, where the crystal conducts best. That polarisation's ε₁ first rises through zero at 2.37 eV, but with an ε₂ of 2.9 that is too damped to count as a plasmon. With such a loss a zero counts only if its width is under a fifth of its energy, and this one's width is 0.68 eV. The lowest zero that is sharp, or has little loss, is the plasmon at 11.42 eV.", "Up to 8 eV, the mean ε₂ of the transitions between bands has local peaks of 14 at 1.1 eV and 18 at 2.5 eV. For light polarised along c, the ε₂ of the transitions between bands is already over 1 at 0.3 eV, the lowest energy that is looked at, so no onset is given. A clear window, in which it stays under 1 just above the plasmon, is looked for only where the plasmon lies under 5 eV.", "At 633 nm, by axis, ε is 8.2 + 7.2i along a, 3.1 + 22i along b and −5.6 + 2.2i along c. Depending on the polarisation, it reflects 32% along a, 53% along b and 77% along c, a contrast of 45 points.", "Between 0.5 and 5 eV, a small sphere of it in water absorbs with its most prominent peak at 2.09 eV, where its cross-section for each volume is 41 μm² per μm³ and ε is −3.5 + 2.1i for the polarisation that absorbs most. By 5 eV that cross-section has risen further, to 90. The sphere's plasmon needs ε₁ near −3.5 and a small ε₂.", "From 1.90 eV to 2.17 eV the crystal is hyperbolic: ε₁ is negative for one polarisation and positive for another, and in both larger in size than ε₂. The loss matters least at 2.03 eV, where ε is 9.2 + 7.8i along a, 4.1 + 22i along b and −4.4 + 2.1i along c. Its lower end is set by the positive ε₁, and just beyond it ε is 7.1 + 7.1i along a. Its upper end is set by the negative ε₁, and just beyond it ε is −2.2 + 2.2i along c."]}, "run_times": {"this_property": ["r²SCAN+rVV10 single point with independent-particle optics (5 atoms, 480 k-points, 45 empty bands, k·p interpolation between the k-points): 20 min on 4 vCPUs (AMD EPYC)."]}}